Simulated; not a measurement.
{"formula": "VAgAu6", "space_group": "P4/mmm", "property": "relaxed structure and formation energy", "method": {"name": "r²SCAN", "program": "dft", "known_error": "On magnetic metals in our tests, it missed measured formation enthalpies by 0.08 eV per atom and volumes by 2% on average. Its competing phases and elements may have used any of our builds. Put on one zero, their energies agreed within 0.13 meV per atom in nine of ten, but about one magnetic run in fifty ended in another state."}, "notes": ["A learned potential took the relaxation's first steps, and DFT finished it. No distortion of lower symmetry was looked for, except any that an order of spins or orbitals brings, so the crystal may be unstable against one.", "The values with spin–orbit coupling rest on a further run, with no atom moved and the spins started along c. All the others leave it out.", "The hull is built from a list of measured and predicted phases of these elements, in the same method. Most of those were relaxed by a learned potential and then loosely by DFT, which in a few left the potential's cell as it was.", "In our tests the cohesive energies of 22 transition metals missed by 0.4 eV per atom on average, and a compound carries its elements' errors in proportion.", "The states at the Fermi level are averaged over about 0.1 eV.", "A label such as Au1 counts that element's sites, in the structure's order.", "The formation energy is relative to bcc V, fcc Ag and fcc Au.", "Our list of phases has no other structure of this formula, so none was compared.", "r²SCAN can give a metal moments that are too large, or that the real one lacks, and can choose the wrong order."], "structure": {"cell": {"a": 4.099, "c": 8.218}, "sites": [["V", "1a", 0, 0, 0], ["Ag", "1b", 0, 0, 0.5], ["Au", "1c", 0.5, 0.5, 0], ["Au", "1d", 0.5, 0.5, 0.5], ["Au", "4i", 0, 0.5, 0.2446]], "relaxed_in": "r²SCAN", "before_relaxation": {"source": "a calculated one from the Alexandria database", "space_group": "P4/mmm", "cell": {"a": 4.137, "c": 8.277}, "sites": [["V", "1a", 0, 0, 0], ["Ag", "1b", 0, 0, 0.5], ["Au", "1c", 0.5, 0.5, 0], ["Au", "1d", 0.5, 0.5, 0.5], ["Au", "4i", 0, 0.5, 0.244]]}}, "values": {"formation_energy_eV_per_atom": -0.043, "energy_above_hull_meV_per_atom": 54, "cohesive_energy_eV_per_atom": 3.55, "band_gap_eV": 0.0, "states_at_fermi_level_per_eV_per_atom": 0.64, "unenhanced_sommerfeld_coefficient_mJ_per_K2_per_mol_of_atoms": 1.5, "density_g_per_cm3": 16.12, "volume_Å3_per_atom": 17.26, "magnetic_order": "antiferromagnetic", "kind_of_order_is_decided_in_this_method": true, "net_moment_μB_per_formula_unit": 0.0, "formation_energy_with_spin_orbit_eV_per_atom": -0.052, "band_gap_with_spin_orbit_eV": 0.0, "states_at_fermi_level_with_spin_orbit_per_eV_per_atom": 0.64, "dimensions_of_bonding": 3, "is_polar": false, "nearest_neighbours_Å": {"Au–Au": 2.87, "V–Au": 2.87, "Ag–Au": 2.9}, "neighbours": {"V": "12 Au (8 at 2.87 and 4 at 2.90 Å) [cuboctahedron]", "Ag": "12 Au (4 at 2.90 and 8 at 2.93 Å) [cuboctahedron]", "Au1": "8 Au at 2.87 Å and 4 V at 2.90 Å [cuboctahedron]", "Au2": "4 Ag at 2.90 Å and 8 Au at 2.93 Å [cuboctahedron]", "Au3": "2 V at 2.87 Å, 8 Au (2 at 2.87, 4 at 2.90 and 2 at 2.93 Å) and 2 Ag at 2.93 Å [cuboctahedron]"}, "lowest_mixture_of_other_formulas": [{"formula": "AgAu3", "space_group": "Pm-3m", "share_of_atoms": 0.5, "formation_energy_eV_per_atom": -0.06, "structure_is_from": "the Materials Project"}, {"formula": "VAu3", "space_group": "P4/mmm", "share_of_atoms": 0.5, "formation_energy_eV_per_atom": -0.134, "structure_is_from": "Alexandria"}], "energy_above_that_mixture_meV_per_atom": 54}, "run_times": {"relaxation_and_ground_state": ["The learned potential PET-OMat, first guess at the structure, which DFT may not use (8 atoms): 10 s on 4 vCPUs (AMD EPYC).", "r²SCAN single point, 9 runs: from 7 s (8 atoms, 216 k-points, light settings) to 39 s (16 atoms, 147 k-points, spin-polarised, light settings) on 4 vCPUs (AMD EPYC), summing to 3.6 min.", "r²SCAN single point, 3 runs (16 atoms, spin-polarised): from 14 s (108 k-points, light settings) to 30 s (392 k-points) on 16 vCPUs (AMD EPYC), summing to 62 s.", "r²SCAN relaxation (8 atoms, 294 k-points, spin-polarised, 4 steps): 10 s on 16 vCPUs (AMD EPYC).", "r²SCAN single point with band energies (16 atoms, 392 k-points, bands at 87 k-points, spin-polarised): 49 s on 16 vCPUs (AMD EPYC).", "r²SCAN single point with density of states (16 atoms, 75 k-points, 600-point k-mesh for the density of states, spin-polarised): 22 s on 16 vCPUs (AMD EPYC).", "r²SCAN+SOC single point with density of states (16 atoms, 75 k-points, 600-point k-mesh for the density of states): 70 s on 16 vCPUs (AMD EPYC).", "Together these used 72 vCPU-minutes."]}}